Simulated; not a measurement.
{"material": "amorphous Si₁O₁.₇₁N₀.₁₉ on monolayer WSe₂", "family": "amorphous insulators on monolayer channels", "design": {"channel": "WSe2", "host": "Si", "guest": null, "share": 0.3, "nitrogen": 0.1}, "what": "one periodic stack of amorphous Si₁O₁.₇₁N₀.₁₉ and monolayer WSe₂, with two interfaces", "formula": "W12H8N10O85Se24Si48", "method": "A stack is periodic, with one perfect trigonal prismatic sheet of 12 formula units between the two faces of a film of the insulator. The film was melted and quenched alone by the learned potential PET-MAD, with every mass set to 25 u, and four hydrogens on each face, which extra anions balance (two H₂O in an oxide). Restraints kept it within 21 Å, the anions apart, and each hydrogen on an anion near its face. That potential, with D3's dispersion, laid the sheet on the film and set the stack's height. Then r²SCAN+rVV10 relaxed its atoms for up to about eight steps at Γ, and r²SCAN at one other k-point lined up the sheet and the film's middle by the potentials at their atoms. The insulator's edges are medians over 6 cells of the glass alone, which PET-MAD quenched and r²SCAN relaxed. They are from PBE0 with 1/ε∞ of exact exchange, in one snapshot of PET-MAD's zero-point and 300 K vibrations. The sheet is cut from the 2H crystal, as r²SCAN+rVV10 relaxes that. Its edges are the free sheet's in HSE06, each moved as spin–orbit coupling moves r²SCAN's. The code is our DFT code, but for the crystal, the spin–orbit shifts and the glass's ε∞, which are VASP's.", "check_against_measurements": {"summary": "This method failed its check, against 20 barriers for holes by photoemission on MoS₂ and WS₂ of one or more layers. A change of insulator was 1.31 eV off (root mean square), where 0.5 was allowed and predicting no change gives 1.28. The values were 1.0 eV off, and the worst, one each of TiO₂ and ZnO, 2.5 eV. Three changes of channel on silica were 0.95 eV off, against 0.57. Six conduction edges by internal photoemission were from 0.4 eV too low to 1.4 eV too high. These figures are from before hydrogen was tethered to the anions in the melt. The channel's gap, which the barrier for electrons subtracts, is unchecked, as are the density, the permittivity and the bonds.", "properties": {}}, "caveats": ["The barriers rest on the dipoles of the film's faces, which the potential and the assumed amount of hydrogen set, and the standard errors leave that out. The potential feels no long-range field, and nothing keeps a film unpolarised. So a stack's barriers are for the film's middle, between faces whose own can differ by 2 eV. An insulator that is grown on a sheet may meet it quite differently, and its screening of the sheet's gap isn't included.", "A stack has a gap if r²SCAN gives it over 0.3 eV at its one k-point. The others are averaged in, and the mean is unsound if they are the majority.", "By our own rule, a cell is partly crystallised if its cations' strongest Bragg peak is over half a perfect crystal's. Glassy ones have 0.15 to 0.4 of it, and some lie between.", "The hybrid's gaps of these glasses can miss those of real films by about 2 eV either way. Silica's is 9.9 eV against a measured 8.9 (Afanas'ev and Stesmans, 2000).", "The quick quench leaves defects in some films, such as molecules of water, or silicon with under four anions."], "against_photoemission": "This very pair wasn't compared. In the check's SiO₂ on multilayer WSe₂, the insulator's conduction edge over the channel's valence edge is 0.41 eV below one group's measured value. Nitrogen moves the valence edge, and this design may miss by another amount.", "this_stack": {"electron_barrier_ev": 1.358, "hole_barrier_ev": 5.426, "r2scan_gap_at_one_k_point_ev": 2.28}, "mean_of_all_stacks": {"electron_barrier_ev": 2.07, "hole_barrier_ev": 4.713, "percent_with_a_gap": 100.0}, "partly_crystallised": false, "strongest_bragg_peak_of_the_cations": 0.272, "closest_pair_across_without_hydrogen": {"atoms": "Se–O", "angstrom": 3.04}, "hydrogens_on_no_anion": 0, "oxygens_with_two_or_more_hydrogens": 0, "silicons_with_under_four_anions": 0, "quench_ps": 13.8, "structure_from_learned_potential": {"lattice_angstrom": [[11.424, 0.0, 0.0], [-5.712, 9.894, 0.0], [0.0, 0.0, 28.552]], "sites_fractional": [["W", 0.1607, 0.6542, 0.0597], ["Se", 0.827, 0.3205, 0.0015], ["Se", 0.8279, 0.3202, 0.118], ["W", 0.3264, 0.9872, 0.0605], ["Se", 0.9942, 0.6537, 0.0013], ["Se", 0.9948, 0.6541, 0.1184], ["W", 0.1606, 0.1542, 0.0598], ["Se", 0.8291, 0.8194, 0.0015], ["Se", 0.8275, 0.8213, 0.1175], ["W", 0.3269, 0.4874, 0.0597], ["Se", 0.9951, 0.155, 0.0008], ["Se", 0.9923, 0.1529, 0.1173], ["W", 0.4935, 0.8202, 0.0587], ["Se", 0.1611, 0.4878, 0.0012], ["Se", 0.1607, 0.4876, 0.1179], ["W", 0.4935, 0.3208, 0.0606], ["Se", 0.1614, 0.9877, 0.0016], ["Se", 0.1601, 0.9876, 0.1185], ["W", 0.6612, 0.6535, 0.0595], ["Se", 0.3278, 0.321, 0.002], ["Se", 0.3263, 0.3211, 0.1183], ["W", 0.8281, 0.9872, 0.0584], ["Se", 0.4944, 0.6533, 0.0011], ["Se", 0.4945, 0.6548, 0.1174], ["W", 0.6605, 0.1541, 0.0597], ["Se", 0.3267, 0.8219, 0.0013], ["Se", 0.3284, 0.8204, 0.1179], ["W", 0.8282, 0.4875, 0.06], ["Se", 0.4922, 0.1543, 0.0029], ["Se", 0.4945, 0.1537, 0.1187], ["W", 0.9953, 0.8205, 0.06], ["Se", 0.6606, 0.4858, 0.0018], ["Se", 0.6618, 0.4885, 0.1183], ["W", 0.9946, 0.3212, 0.0595], ["Se", 0.6605, 0.9888, 0.0009], ["Se", 0.6612, 0.9851, 0.116], ["Si", 0.006, 0.8269, 0.7006], ["O", 0.9035, 0.7329, 0.5041], ["Si", 0.0813, 0.23, 0.2814], ["N", 0.8532, 0.9911, 0.3467], ["O", 0.5892, 0.9725, 0.7467], ["Si", 0.7875, 0.5157, 0.7386], ["O", 0.7892, 0.1179, 0.8854], ["O", 0.7705, 0.9409, 0.2547], ["O", 0.5849, 0.8493, 0.5025], ["O", 0.6426, 0.4468, 0.8414], ["O", 0.0768, 0.2363, 0.6968], ["Si", 0.5573, 0.831, 0.4472], ["O", 0.9404, 0.6187, 0.2674], ["Si", 0.9935, 0.723, 0.7947], ["O", 0.8627, 0.7965, 0.2882], ["N", 0.1144, 0.675, 0.7915], ["O", 0.1565, 0.524, 0.4891], ["Si", 0.7007, 0.0223, 0.7055], ["O", 0.2072, 0.483, 0.6621], ["O", 0.0853, 0.2849, 0.2278], ["Si", 0.5632, 0.8352, 0.6231], ["O", 0.2065, 0.5754, 0.5801], ["O", 0.4503, 0.8753, 0.4323], ["O", 0.6386, 0.4891, 0.7548], ["Si", 0.8821, 0.9445, 0.2919], ["Si", 0.5358, 0.0668, 0.6435], ["O", 0.6217, 0.7742, 0.5822], ["Si", 0.2736, 0.8425, 0.6933], ["O", 0.4616, 0.5271, 0.8053], ["O", 0.7771, 0.1745, 0.3799], ["Si", 0.3651, 0.4704, 0.2866], ["O", 0.6629, 0.2029, 0.5306], ["Si", 0.0455, 0.0173, 0.8204], ["O", 0.3385, 0.5963, 0.2844], ["O", 0.0127, 0.7572, 0.3456], ["O", 0.7453, 0.56, 0.3308], ["O", 0.392, 0.0299, 0.5156], ["O", 0.1803, 0.8786, 0.5736], ["O", 0.908, 0.985, 0.8478], ["Si", 0.5635, 0.9763, 0.802], ["O", 0.3285, 0.6401, 0.8093], ["O", 0.0452, 0.8807, 0.8052], ["Si", 0.8572, 0.9593, 0.4055], ["N", 0.817, 0.3672, 0.8723], ["O", 0.7468, 0.4984, 0.4596], ["Si", 0.2642, 0.6251, 0.5284], ["O", 0.8153, 0.0896, 0.5091], ["O", 0.0607, 0.1089, 0.7753], ["Si", 0.1449, 0.3974, 0.7101], ["O", 0.4015, 0.6162, 0.5287], ["O", 0.2436, 0.8274, 0.3816], ["O", 0.8427, 0.065, 0.7293], ["O", 0.2582, 0.4309, 0.7492], ["O", 0.7466, 0.4196, 0.6927], ["Si", 0.7056, 0.1952, 0.8711], ["O", 0.585, 0.1547, 0.9091], ["O", 0.9421, 0.3996, 0.5439], ["O", 0.3943, 0.4425, 0.2329], ["Si", 0.8226, 0.1228, 0.3343], ["Si", 0.3075, 0.2554, 0.8478], ["O", 0.6486, 0.9153, 0.8282], ["O", 0.9512, 0.1051, 0.4321], ["Si", 0.5288, 0.1523, 0.4982], ["O", 0.6612, 0.8964, 0.6683], ["Si", 0.3718, 0.7517, 0.2897], ["O", 0.6887, 0.0731, 0.302], ["O", 0.8245, 0.3796, 0.6174], ["O", 0.9589, 0.2388, 0.3082], ["O", 0.0002, 0.6264, 0.5815], ["O", 0.6274, 0.1249, 0.454], ["Si", 0.6096, 0.3826, 0.4346], ["O", 0.6779, 0.6915, 0.389], ["Si", 0.9946, 0.8771, 0.4787], ["Si", 0.0698, 0.5942, 0.2753], ["Si", 0.4054, 0.8904, 0.3806], ["O", 0.4002, 0.8917, 0.8109], ["Si", 0.7983, 0.4773, 0.8361], ["O", 0.7617, 0.5008, 0.5487], ["O", 0.4009, 0.9825, 0.6742], ["Si", 0.9951, 0.0927, 0.7242], ["Si", 0.8786, 0.4765, 0.5734], ["N", 0.6878, 0.1435, 0.6749], ["O", 0.1472, 0.899, 0.4816], ["Si", 0.0267, 0.4955, 0.7799], ["O", 0.0666, 0.2696, 0.5049], ["Si", 0.6495, 0.9785, 0.2553], ["O", 0.9946, 0.786, 0.6449], ["O", 0.8944, 0.6433, 0.8405], ["O", 0.7037, 0.9137, 0.4231], ["Si", 0.7618, 0.5926, 0.5052], ["O", 0.5617, 0.2174, 0.6287], ["O", 0.9941, 0.0012, 0.5077], ["O", 0.2807, 0.771, 0.5158], ["O", 0.4792, 0.6697, 0.4353], ["Si", 0.5823, 0.6113, 0.4366], ["O", 0.4204, 0.7066, 0.6372], ["Si", 0.285, 0.4791, 0.8048], ["Si", 0.1394, 0.7298, 0.342], ["N", 0.8548, 0.4576, 0.7815], ["O", 0.3937, 0.2699, 0.8961], ["Si", 0.8874, 0.6793, 0.3086], ["Si", 0.2883, 0.745, 0.7881], ["O", 0.4965, 0.0535, 0.372], ["Si", 0.2445, 0.89, 0.5222], ["O", 0.649, 0.3084, 0.3944], ["Si", 0.257, 0.6209, 0.6339], ["N", 0.6346, 0.6336, 0.4962], ["O", 0.9851, 0.9577, 0.7011], ["N", 0.1994, 0.7304, 0.6476], ["O", 0.4121, 0.2826, 0.8041], ["O", 0.0342, 0.0692, 0.2782], ["O", 0.8867, 0.3156, 0.4648], ["Si", 0.6157, 0.5527, 0.357], ["O", 0.4968, 0.8497, 0.2552], ["Si", 0.564, 0.7153, 0.5303], ["O", 0.9263, 0.8735, 0.4272], ["O", 0.1653, 0.8819, 0.7137], ["Si", 0.536, 0.4412, 0.7994], ["O", 0.6525, 0.0687, 0.2113], ["O", 0.1799, 0.1031, 0.8516], ["N", 0.2203, 0.7513, 0.2867], ["Si", 0.769, 0.9734, 0.8667], ["Si", 0.7639, 0.19, 0.4928], ["Si", 0.0216, 0.3845, 0.5001], ["O", 0.2504, 0.3595, 0.8447], ["O", 0.06, 0.5618, 0.3337], ["O", 0.5122, 0.2691, 0.4734], ["O", 0.4973, 0.5129, 0.3189], ["Si", 0.6375, 0.1634, 0.3951], ["O", 0.3194, 0.7695, 0.7313], ["Si", 0.7121, 0.2984, 0.6568], ["N", 0.5341, 0.4583, 0.4083], ["O", 0.0954, 0.4338, 0.813], ["O", 0.5386, 0.9592, 0.6051], ["O", 0.0673, 0.5044, 0.2328], ["O", 0.7181, 0.8694, 0.9111], ["Si", 0.0938, 0.7573, 0.6125], ["N", 0.9095, 0.6901, 0.738], ["O", 0.6294, 0.1318, 0.8209], ["O", 0.2289, 0.3319, 0.3045], ["Si", 0.9621, 0.1156, 0.4889], ["O", 0.4378, 0.8084, 0.3419], ["O", 0.0393, 0.4476, 0.7264], ["H", 0.1626, 0.3029, 0.2087], ["H", 0.4528, 0.4057, 0.228], ["H", 0.7351, 0.1519, 0.2055], ["H", 0.0812, 0.4265, 0.2319], ["H", 0.5075, 0.1613, 0.8992], ["H", 0.7001, 0.7799, 0.9036], ["H", 0.9141, 0.3857, 0.8718], ["H", 0.4849, 0.3452, 0.8943]]}, "structure_after_r2scan": {"lattice_angstrom": [[11.424, 0.0, 0.0], [-5.712, 9.894, 0.0], [0.0, 0.0, 28.552]], "sites_fractional": [["W", 0.0919, 0.5766, 0.0606], ["Se", 0.7599, 0.2434, 0.0026], ["Se", 0.7603, 0.2454, 0.1182], ["W", 0.2588, 0.9102, 0.0613], ["Se", 0.9258, 0.5773, 0.0019], ["Se", 0.926, 0.5766, 0.1195], ["W", 0.0913, 0.0762, 0.0613], ["Se", 0.7591, 0.7427, 0.0026], ["Se", 0.7585, 0.7434, 0.1192], ["W", 0.259, 0.4102, 0.0606], ["Se", 0.9259, 0.0765, 0.0022], ["Se", 0.9241, 0.076, 0.1195], ["W", 0.4251, 0.7427, 0.0603], ["Se", 0.0926, 0.4101, 0.0019], ["Se", 0.0927, 0.4106, 0.119], ["W", 0.4252, 0.2427, 0.0612], ["Se", 0.0923, 0.9103, 0.0027], ["Se", 0.0918, 0.9096, 0.1198], ["W", 0.5918, 0.5762, 0.0607], ["Se", 0.2581, 0.2421, 0.0026], ["Se", 0.2581, 0.2437, 0.1196], ["W", 0.7583, 0.9099, 0.0605], ["Se", 0.4256, 0.5761, 0.0018], ["Se", 0.4255, 0.577, 0.1191], ["W", 0.5917, 0.0763, 0.0609], ["Se", 0.2583, 0.744, 0.0022], ["Se", 0.2589, 0.7426, 0.1193], ["W", 0.7597, 0.4115, 0.0605], ["Se", 0.4244, 0.076, 0.0028], ["Se", 0.426, 0.0765, 0.1198], ["W", 0.9259, 0.743, 0.0611], ["Se", 0.5914, 0.409, 0.0022], ["Se", 0.5927, 0.4104, 0.1193], ["W", 0.927, 0.2435, 0.0606], ["Se", 0.5916, 0.9107, 0.002], ["Se", 0.5904, 0.9077, 0.1186], ["Si", 0.016, 0.8448, 0.6994], ["O", 0.9211, 0.7524, 0.5049], ["Si", 0.1046, 0.2483, 0.282], ["N", 0.873, 0.0088, 0.3473], ["O", 0.5994, 0.9928, 0.748], ["Si", 0.7971, 0.5334, 0.7374], ["O", 0.7952, 0.1367, 0.8861], ["O", 0.7948, 0.9548, 0.2561], ["O", 0.6045, 0.8684, 0.5031], ["O", 0.6511, 0.4632, 0.8391], ["O", 0.0828, 0.253, 0.6949], ["Si", 0.5792, 0.8512, 0.4478], ["O", 0.9636, 0.6331, 0.2692], ["Si", 0.0027, 0.7418, 0.7938], ["O", 0.8907, 0.8156, 0.2901], ["N", 0.1234, 0.6931, 0.7901], ["O", 0.1739, 0.5436, 0.4885], ["Si", 0.7114, 0.0402, 0.7074], ["O", 0.2178, 0.4993, 0.6606], ["O", 0.1032, 0.296, 0.228], ["Si", 0.5764, 0.8531, 0.6241], ["O", 0.2217, 0.595, 0.5792], ["O", 0.4743, 0.8969, 0.4321], ["O", 0.6469, 0.5042, 0.7526], ["Si", 0.9071, 0.9623, 0.2932], ["Si", 0.5491, 0.0843, 0.6435], ["O", 0.6368, 0.7925, 0.5834], ["Si", 0.2851, 0.861, 0.693], ["O", 0.4701, 0.5435, 0.8027], ["O", 0.7958, 0.1921, 0.3792], ["Si", 0.3904, 0.4882, 0.2861], ["O", 0.6816, 0.222, 0.5307], ["Si", 0.0565, 0.0379, 0.8194], ["O", 0.3671, 0.6167, 0.282], ["O", 0.0356, 0.7704, 0.3473], ["O", 0.7674, 0.5788, 0.332], ["O", 0.4094, 0.0498, 0.5159], ["O", 0.1948, 0.8957, 0.573], ["O", 0.9183, 0.0107, 0.8446], ["Si", 0.5713, 0.9947, 0.8035], ["O", 0.3377, 0.6569, 0.8079], ["O", 0.0524, 0.8992, 0.804], ["Si", 0.8789, 0.9794, 0.4059], ["N", 0.824, 0.3853, 0.8717], ["O", 0.7667, 0.5171, 0.461], ["Si", 0.2814, 0.6447, 0.5279], ["O", 0.8341, 0.109, 0.5091], ["O", 0.0776, 0.1289, 0.7733], ["Si", 0.153, 0.4141, 0.7086], ["O", 0.4186, 0.6359, 0.528], ["O", 0.2671, 0.8427, 0.382], ["O", 0.8534, 0.0807, 0.7307], ["O", 0.267, 0.4471, 0.7472], ["O", 0.7592, 0.4402, 0.6904], ["Si", 0.7109, 0.2136, 0.8725], ["O", 0.5917, 0.1772, 0.9107], ["O", 0.9571, 0.418, 0.543], ["O", 0.4191, 0.4383, 0.2368], ["Si", 0.8437, 0.1411, 0.3339], ["Si", 0.3174, 0.2743, 0.8468], ["O", 0.6558, 0.9338, 0.8298], ["O", 0.9726, 0.1255, 0.4325], ["Si", 0.5471, 0.171, 0.4985], ["O", 0.6708, 0.9139, 0.6698], ["Si", 0.3971, 0.7705, 0.2889], ["O", 0.7139, 0.093, 0.2998], ["O", 0.8405, 0.3923, 0.6171], ["O", 0.9831, 0.2574, 0.3096], ["O", 0.0148, 0.6431, 0.5811], ["O", 0.6467, 0.1445, 0.4541], ["Si", 0.6306, 0.402, 0.4352], ["O", 0.7018, 0.7127, 0.3902], ["Si", 0.0133, 0.896, 0.4792], ["Si", 0.0935, 0.6086, 0.276], ["Si", 0.4291, 0.9087, 0.38], ["O", 0.4075, 0.9084, 0.8112], ["Si", 0.8067, 0.4942, 0.8349], ["O", 0.7767, 0.5183, 0.5499], ["O", 0.4123, 0.0005, 0.6731], ["Si", 0.0061, 0.1104, 0.7234], ["Si", 0.8936, 0.4925, 0.574], ["N", 0.6999, 0.1608, 0.6754], ["O", 0.1654, 0.9171, 0.4813], ["Si", 0.0362, 0.514, 0.7782], ["O", 0.085, 0.2896, 0.5056], ["Si", 0.6765, 0.9956, 0.2536], ["O", 0.0068, 0.8045, 0.6435], ["O", 0.9029, 0.6602, 0.8389], ["O", 0.7264, 0.9345, 0.4245], ["Si", 0.7798, 0.6113, 0.5064], ["O", 0.577, 0.2346, 0.6273], ["O", 0.0131, 0.0205, 0.5081], ["O", 0.2996, 0.7912, 0.5148], ["O", 0.5013, 0.6904, 0.4353], ["Si", 0.6035, 0.6316, 0.4372], ["O", 0.4331, 0.7236, 0.6367], ["Si", 0.2932, 0.4958, 0.8029], ["Si", 0.1634, 0.7453, 0.3425], ["N", 0.8642, 0.4748, 0.78], ["O", 0.4043, 0.2919, 0.8949], ["Si", 0.9113, 0.6953, 0.3099], ["Si", 0.2976, 0.7626, 0.7877], ["O", 0.5169, 0.0725, 0.3715], ["Si", 0.2621, 0.9089, 0.5221], ["O", 0.6703, 0.3279, 0.395], ["Si", 0.2697, 0.6389, 0.6335], ["N", 0.6525, 0.6519, 0.4971], ["O", 0.9951, 0.9759, 0.6992], ["N", 0.212, 0.7481, 0.6472], ["O", 0.4196, 0.2989, 0.8024], ["O", 0.0597, 0.0878, 0.2809], ["O", 0.9056, 0.3339, 0.4643], ["Si", 0.6386, 0.5741, 0.3579], ["O", 0.5223, 0.8696, 0.255], ["Si", 0.5812, 0.7343, 0.5313], ["O", 0.9479, 0.8934, 0.4275], ["O", 0.1755, 0.9002, 0.7123], ["Si", 0.5443, 0.4573, 0.7976], ["O", 0.6836, 0.0784, 0.2075], ["O", 0.1901, 0.1217, 0.851], ["N", 0.2437, 0.7662, 0.2873], ["Si", 0.7803, 0.9949, 0.867], ["Si", 0.7833, 0.2099, 0.493], ["Si", 0.0396, 0.404, 0.5], ["O", 0.2594, 0.3776, 0.843], ["O", 0.0863, 0.5779, 0.3346], ["O", 0.5317, 0.288, 0.4736], ["O", 0.5197, 0.5389, 0.321], ["Si", 0.6575, 0.1824, 0.395], ["O", 0.331, 0.7887, 0.7309], ["Si", 0.7257, 0.3153, 0.6566], ["N", 0.5572, 0.4796, 0.4091], ["O", 0.1062, 0.4517, 0.8103], ["O", 0.5528, 0.977, 0.605], ["O", 0.0888, 0.5168, 0.2344], ["O", 0.7416, 0.8933, 0.9114], ["Si", 0.1069, 0.7748, 0.6121], ["N", 0.9193, 0.7085, 0.7367], ["O", 0.6339, 0.1495, 0.8223], ["O", 0.2518, 0.3537, 0.3045], ["Si", 0.9817, 0.1354, 0.4893], ["O", 0.4624, 0.8269, 0.3416], ["O", 0.0488, 0.4667, 0.7243], ["H", 0.1569, 0.2804, 0.2052], ["H", 0.4915, 0.4954, 0.216], ["H", 0.7622, 0.1643, 0.2006], ["H", 0.1027, 0.4394, 0.2304], ["H", 0.5152, 0.186, 0.901], ["H", 0.7487, 0.8139, 0.9063], ["H", 0.9209, 0.4024, 0.8725], ["H", 0.4941, 0.37, 0.8941]]}, "definitions": "The barrier for holes is the channel's valence edge less the insulator's, and that for electrons is the insulator's conduction edge less the channel's. By our own rule, the glass's valence edge passes over one filled level for every 20 anions, which in oxides usually puts it 0.2 to 0.7 eV under the highest, and with nitrogen can put it further. Its conduction edge passes over up to as many empty levels that are spread over fewer than ten atoms.", "run_times": ["r²SCAN and HSE06 on the channel in our DFT code, 2 runs (3 to 12 atoms): 24 to 45 s each on 16 vCPUs (AMD EPYC, Intel Xeon).", "melt, quench and vibrations of the glass with PET-MAD, 6 runs (119 atoms): 1,652 to 2,579 s each on 4 vCPUs (AMD EPYC).", "r²SCAN relaxation of the glass in our DFT code, 6 runs (119 atoms): 101 to 241 s each on 16 vCPUs (AMD EPYC, Intel Xeon).", "levels of the glass in our DFT code, once with HSE06 and twice with dielectric-dependent PBE0, 6 runs (119 atoms): 208 to 285 s each on 16 vCPUs (AMD EPYC).", "melt and quench of the film with PET-MAD, 16 runs (151 atoms): 2,203 to 2,420 s each on 4 vCPUs (AMD EPYC).", "relaxation of the sheet on the film with PET-MAD and D3, 16 runs (187 atoms): 458 to 989 s each on 4 vCPUs (AMD EPYC).", "r²SCAN+rVV10 relaxation of the stack in our DFT code, 16 runs (187 atoms): 73 to 184 s each on 16 vCPUs (AMD EPYC, Intel Xeon)."]}